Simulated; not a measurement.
{"formula": "Ta2Pt3Se8", "space_group": "Pbam", "property": "point defect", "of": {"defect": "F on Se's site", "site": ["Se", "4h", 0.0667, 0.3747, 0.5]}, "method": {"name": "HSE06 supercell at one k-point, with the atoms held where r²SCAN left them after a search in PBEsol, and corrected for its size", "program": "VASP 6.6.1, with our DFT code for the band gap and the permittivities, our DFT code for the step to the valence-band top, and pydefect 0.10.1 for the correction", "known_error": "Twenty donors' levels were 0.13 eV from measured ones on average, but the eight deeper than 0.1 eV were 0.3 off and the worst 1.2. Any check of this hybrid's levels against measurement, here or in the notes, used r²SCAN's step from the supercell's highest filled level to the valence-band top. None was repeated with the hybrid's own step, which is used here. That step is calculated in our DFT code, and is taken to be the same in VASP."}, "notes": ["Only the nearest neighbours are listed, so longer bonds may be left out."], "caution": "Some of these results are doubtful; see the notes after them.", "values": {"host_band_gap_eV": 1.17, "stable_charges": [1, 0, -1], "transition_levels": [{"charges": "+1/0", "above_valence_band_eV": 0.71, "below_conduction_band_eV": 0.46}, {"charges": "0/-1", "above_valence_band_eV": 1.12, "below_conduction_band_eV": 0.05}]}, "structure": {"cell": {"a": 11.07, "b": 15.297, "c": 3.587}, "sites": [["Pt", "2a", 0, 0, 0], ["Pt", "4g", 0.1441, 0.2778, 0], ["Ta", "4h", 0.2006, 0.8749, 0.5], ["Se", "4g", 0.0308, 0.8418, 0], ["Se", "4g", 0.2216, 0.9996, 0], ["Se", "4h", 0.0667, 0.3747, 0.5], ["Se", "4h", 0.2347, 0.7085, 0.5]], "relaxed_in": "r²SCAN", "starting_structure": "a calculated one from the Materials Project"}, "ground_state": {"method": "r²SCAN", "program": "our DFT code", "energy_above_hull_meV_per_atom": 0, "magnetic_order": "none"}, "notes_on_the_results": {"notes": ["Charges from +1 to −1 were calculated, in a supercell of 78 atoms whose images lie 10.8 Å apart. There, at one mean-value k-point, away from Γ, VASP relaxed 13 defect structures with PBEsol, and then, with r²SCAN, the best at each charge that the defect held. A relaxation stops, often at its first step in the second functional, once it is predicted to gain under 4 meV more in the first or 8 meV in the second, and that gain is counted. One that runs out of steps may have up to 50 meV left. The size correction (after Kumagai and Oba) uses a static permittivity of 11.7 to 18.6 by axis. Of three sites it is on the one that is lowest at a charge of +1, by 0.06 and 0.07 eV in PBEsol. Its other charges were started only there, and on another site its levels may differ. Of the four sites that Se has, only three were calculated.", "VASP then ran HSE06 on four of the defect's structures and on the perfect cell, with the atoms held. Those are the states that were stable in r²SCAN or might become so, and the hybrid hasn't tested any other charge. The valence-band top is the perfect cell's highest level, moved by HSE06's own step from its k-point to the true top, and the gap of 1.2 eV is HSE06's by our DFT code. These values leave out spin–orbit coupling, which narrows the ground state's gap by 0.05 eV. The step from the perfect cell's highest filled level to the valence-band top is 0.12 eV, by two HSE06 runs in our DFT code on r²SCAN's structures: the perfect supercell at its one k-point, and the crystal's own cell on a k-mesh. Having only one k-point shifts that level, usually downwards through the exact exchange, and counting the step from it cancels that error.", "As the Fermi level rises through the gap, the defect's charge goes from +1 to 0, then −1. (+1/0) lies 0.71 eV above the valence-band top and 0.46 eV below the conduction-band bottom. (0/−1) lies 1.12 eV above the valence-band top and 0.05 eV below the conduction-band bottom.", "Counting from the valence-band top, the study from r²SCAN's energies, in the same gap, has (+1/0) at 0.58 eV; (0/−1) unsettled at 1.16 eV. That study's energy at a charge of 0 isn't plain r²SCAN's, whose self-interaction tends to spread a carrier. The trapped electron's energy is taken from its orbital, as calculated in the same structure without that carrier. Not all of that study's levels are settled.", "At a charge of +1, it has 1 Ta at 2.09 Å and 2 Pt at 2.38 Å, where Se had 2 Pt at 2.48 Å and 1 Ta at 2.58 Å, and lies 0.5 Å off the site. At a charge of 0, with one unpaired electron and 63% of the atoms' spin on one Pt and one Se, it has 1 Ta at 2.07 Å and 2 Pt at 2.34 to 2.64 Å, where Se had 2 Pt at 2.48 Å and 1 Ta at 2.58 Å, and lies 0.5 Å off the site. At a charge of −1, it has 1 Ta at 1.99 Å, where Se had 2 Pt at 2.48 Å and 1 Ta at 2.58 Å (of which 2 Pt are now 2.83 to 2.85 Å away), and lies 0.8 Å off the site.", "With self-interaction taken out, the study in r²SCAN traps an electron 0.59 eV from the conduction-band bottom, at a charge of 0. Methods can differ by half an eV or more on such a carrier, even on one structure.", "The level (0/−1) lies so near the conduction-band bottom that the charge −1 may not be stable.", "The remaining notes are on the crystal's structure and ground state.", "At its size, the gap in r²SCAN is typically 20 to 40% too narrow, by our tests, and can be under half the real one."]}, "run_times": {"this_property": ["Our DFT code, r²SCAN single point (26 atoms, 20 k-points): 24 s on 4 vCPUs (AMD EPYC).", "Our DFT code, HSE06 single point with band energies (26 atoms, 24 k-points, bands at 2 k-points): 5.2 min on 32 vCPUs (AMD EPYC).", "Our DFT code, HSE06 single point (26 atoms, 24 k-points): 4.2 min on 32 vCPUs (AMD EPYC).", "Our DFT code, r²SCAN single point with band energies (26 atoms, 32 k-points, bands at 4 k-points): 42 s on 4 vCPUs (AMD EPYC).", "Our DFT code, r²SCAN DFPT Γ-point phonons, permittivity and Born charges with their ground state (26 atoms, 40 k-points, further k-points of its own for the field's response): 15 s on one H100 GPU.", "pydefect, finite-size charge corrections, 19 runs: 2 to 4 s each on 4 vCPUs, summing to 45 s.", "Our DFT code, HSE06 single point of the perfect supercell for the step to the valence-band top (78 atoms, 1 k-point): 2.3 min on 16 vCPUs (Intel Xeon).", "Our DFT code, HSE06 single point with band edges for the step to the valence-band top (26 atoms, 42 k-points): 2.8 min on 16 vCPUs (Intel Xeon).", "Its runs, timed or not, include those on the perfect crystal, and the semilocal search for the defect's structures."]}}